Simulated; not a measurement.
{"formula": "Ba3Si", "space_group": "Pnma", "property": "plasma frequency and Fermi velocity", "method": {"name": "r²SCAN+rVV10", "program": "The DFT code and BoltzTraP2 26.3.1", "known_error": "In our tests on 28 metals, its plasma frequencies missed the measured ones by 13% in the median and were mostly too high, most of all in the magnets Fe and FeSn, at 1.7 and 2.6 times the measured."}, "notes": ["BoltzTraP2 interpolated the bands from 378 irreducible k-points. The sums over the Fermi surface are at 300 K, without spin–orbit coupling. The plasma frequency is Drude's, unscreened. All electrons are taken to have one mean free path λ, which isn't calculated. Correlations that make electrons heavier are left out."], "structure": {"cell": {"a": 8.453, "b": 11.126, "c": 7.495}, "sites": [["Ba", "4c", 0.0324, 0.25, 0.1177], ["Ba", "8d", 0.1732, 0.062, 0.6897], ["Si", "4c", 0.4024, 0.25, 0.9627]], "relaxed_in": "r²SCAN+rVV10", "starting_structure": "a calculated one from the Alexandria database"}, "values": {"plasma_frequency_eV": 0.79, "rms_fermi_velocity_1e5_m_per_s": 1.56, "resistivity_times_mean_free_path_1e-16_ohm_m2": 136, "lowest_plasma_frequency_eV": 0.68, "highest_plasma_frequency_eV": 0.85, "resistivity_times_mean_free_path_along_best_axis_1e-16_ohm_m2": 118, "resistivity_times_mean_free_path_along_worst_axis_1e-16_ohm_m2": 192}, "ground_state": {"method": "r²SCAN+rVV10", "program": "dft", "energy_above_hull_meV_per_atom": 77, "magnetic_order": "none"}, "notes_on_the_results": {"notes": ["The plasma frequency is 0.85 eV along c, 0.82 along a and 0.68 along b, with a root mean square of 0.79. On their own k-mesh, these sums have 0.43 states per eV and atom at the Fermi level.", "The resistivity times λ is 118 × 10⁻¹⁶ Ω m² along c, 119 along a and 192 along b, with a harmonic mean of 136."]}, "run_times": {"this_property": ["r²SCAN+rVV10 single point with band energies, 7 runs (16 atoms, 72 k-points): from 14 s (bands at 30 k-points) to 55 s (bands at 320 k-points) on 16 vCPUs (AMD EPYC), summing to 4.5 min.", "BoltzTraP2, band interpolation and Boltzmann transport, 4 runs (16 atoms, 10 bands): from 2 s (30 irreducible k-points) to 4 s (378 irreducible k-points) on 4 vCPUs (AMD EPYC), summing to 10 s.", "Together these used 72 vCPU-minutes."]}}